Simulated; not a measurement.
{"subject": "Segregation of Mo in place of Ru to the Σ3 (111)[1-10] symmetric tilt boundary of RuAl (CsCl type)", "series": ["Guests in place of Ru at the Σ3 (111)[1-10] symmetric tilt boundary of RuAl (CsCl type), in which the guest changes", "Mo in place of Ru at the grain boundaries of RuAl (CsCl type), in which the boundary changes"], "method": "Plane-wave PAW r²SCAN in our DFT code, at a cutoff of 450 eV, with no spin–orbit coupling, zero-point energy or entropy. The periodic cell has 112 sites and one guest for every 0.62 nm² of the boundary, 8.4 Å from its images. Its size is fixed, and its second boundary, whose atoms are held, is 12.5 Å away. The learned potential PET-MAD proposed forms at the boundary from 24 starts. r²SCAN relaxed 2 of those forms, mostly the likeliest to be lowest. The perfect crystal, in a cell of 128 sites, was searched likewise. Throughout, the perfect crystal included, the guest replaces one Ru atom. It may prefer another sort of site, which isn't compared here. A guest beside a vacancy wasn't tried, and a large one may lie lower there. Relaxations ran to 0.015 eV/Å, looser than the program's default, on 6 k-points with a Gaussian smearing of 0.25 eV. Each energy is a single point on 39 k-points, at a smearing of 0.15 eV, with a search for lower electronic states, extrapolated to no smearing. In those the program solves a few k-points and interpolates to the rest, which isn't its default, and the search's trials take a coarser mesh. The other cells' meshes are about as dense. The other methods are such single points on r²SCAN's lowest structures, scaled to their own volume of RuAl: PBEsol (360 eV, lengths × 0.9975) and RPBE (360 eV, lengths × 1.0131). Neighbours are an element's atoms up to 1.25 times as far as its nearest. A segregation energy is a form's energy less that of the guest's lowest form in the perfect crystal, so a negative one means that the boundary binds it. Whether the guest would dissolve or precipitate isn't tested.", "known_errors": "In our tests on 6 cases in conducting compounds, twice the area moved the lowest segregation energy by 0.03 eV on average (3% of the mean size, and at most 0.05 eV), and the change in the work of separation by 0.02 eV on average (2% of the mean size, and at most 0.03 eV). Harder searches on other potentials found a form over 0.05 eV lower, in the bulk or at the boundary, in 1 of 20 random cases, and on the faces in 1 of 20. The wider cells were of NiAl, RuAl and TiN, the searches were in those, ZrN and TaN, and neither had a silicide or an antisite.", "lab_check": "Too few measurements could be compared to pass or fail our segregation energies in conducting compounds. Against the only one, a loosely measured free energy in NiAl, r²SCAN bound the guest too strongly, by 438% of the measured size.", "clean_boundary": {"method": "r²SCAN", "crystal": "CsCl type", "sigma": 3, "disorientation_deg": 60.0, "energy_J_m2": 1.557, "excess_volume_A": 0.43, "work_of_separation_J_m2": 4.41, "roomiest_hole_radius_A": 2.08, "roomiest_hole_radius_in_the_bulk_A": 1.67, "repeat_in_coincidence_cells": 1, "found_by": "A search of 1,140 trials on interatomic potentials, ranked by the learned PET-MAD, varied the grains' slide, the boundary's number of atoms and its repeat, at the crystal's composition. r²SCAN relaxed the lowest candidates, and this is the lowest of those that ended soundly, or the simplest that ties with it."}, "in_the_perfect_crystal": [{"form": "in place of Ru", "r²SCAN": {"site_without_the_guest": {"neighbours": "8 Al at a mean 2.58 Å and 6 Ru at a mean 2.98 Å", "Voronoi_volume_A3": 13.3}, "guest_to_neighbours_A": {"Ru": [2.61, 2.68, 2.86, 2.92, 3.04, 3.08], "Al": [2.65, 2.66, 2.72, 2.73, 2.74, 2.74, 2.79, 2.8]}, "guest_Voronoi_volume_A3": 14.2, "largest_move_of_the_host_A": 0.23, "guest_Bader_charge_e": -0.12, "guest_Hirshfeld_moment_muB": 0.0}, "PBEsol": {"guest_Hirshfeld_moment_muB": 0.0}, "RPBE": {"guest_Hirshfeld_moment_muB": 0.0}}], "at_the_boundary": [{"form": "in place of Ru, 1.2 Å from the plane", "such_places_per_nm2": 12.98, "r²SCAN": {"site_without_the_guest": {"neighbours": "4 Ru at a mean 2.70 Å and 7 Al at a mean 2.63 Å", "Voronoi_volume_A3": 13.6}, "guest_to_neighbours_A": {"Ru": [2.35, 2.6, 2.6, 2.6], "Al": [2.6, 2.69, 2.69, 2.69, 2.83, 2.83, 2.83]}, "guest_Voronoi_volume_A3": 14.0, "largest_move_of_the_host_A": 0.18, "guest_Bader_charge_e": 0.07, "guest_Hirshfeld_moment_muB": 0.0, "segregation_energy_eV": -0.77}, "PBEsol": {"guest_Hirshfeld_moment_muB": 0.0}, "RPBE": {"guest_Hirshfeld_moment_muB": 0.0}}, {"form": "in place of Ru, 2.6 Å from the plane", "such_places_per_nm2": 12.98, "r²SCAN": {"site_without_the_guest": {"neighbours": "8 Al at a mean 2.62 Å and 6 Ru at a mean 2.96 Å", "Voronoi_volume_A3": 13.5}, "guest_to_neighbours_A": {"Ru": [2.57, 2.57, 2.57, 3.21, 3.21, 3.21], "Al": [2.64, 2.64, 2.64, 2.64, 2.86, 2.86, 2.87, 3.0]}, "guest_Voronoi_volume_A3": 14.3, "largest_move_of_the_host_A": 0.27, "guest_Bader_charge_e": -0.21, "guest_Hirshfeld_moment_muB": 0.0, "segregation_energy_eV": -0.63}}], "lowest_form": {"segregation_energy_eV": {"r²SCAN": -0.77, "PBEsol": -0.77, "RPBE": -0.75}, "agreement": "The methods agree on the sign. In r²SCAN, PBEsol and RPBE the boundary binds the guest. They span 0.02 eV, or 3% of the largest.", "second_code": "On the same structures and the relaxations' k-points, VASP's r²SCAN differs from our DFT code's by -0.003 eV, or 0.4% of the value."}, "cohesion": {"method": "The cell is parted at a weak cut, though not the weakest, by 13 Å of vacuum, with a dipole correction, and relaxed. The change in the work of separation is the guest's energy on the faces less that in its lowest form at the boundary (Rice and Wang's measure), so a positive one strengthens it and a negative one embrittles it. This is ideal brittle parting, with no plasticity, and it matters only as far as the guest gathers there. r²SCAN relaxed 3 of the potential's forms on the faces.", "lab_check": "Too few measurements could be compared to pass or fail our changes to cohesion in conducting compounds. r²SCAN had the right sign for 0 of 2 guests that mechanical tests find to strengthen NiAl's boundaries, or for 2 of 2 with the guest left where the cut finds it. No other compound was checked.", "doubts": ["Some of these results are doubtful; see the notes after them."], "with_the_guest_in_its_lowest_form_on_or_just_under_either_face": {"form": "0.8 Å beyond the outermost plane of a face that ends in Ru, with one Ru site left empty on the other face", "r²SCAN": {"site_without_the_guest": {"neighbours": "7 Al at a mean 2.57 Å and 3 Ru at a mean 3.02 Å"}, "guest_to_neighbours_A": {"Ru": [2.43, 2.43, 2.43, 2.45], "Al": [2.84, 2.84, 2.85]}, "largest_move_of_the_host_A": 0.61, "guest_Bader_charge_e": 0.52, "guest_Hirshfeld_moment_muB": 0.14, "change_in_work_function_eV": -0.02, "segregation_energy_eV": -1.84}, "PBEsol": {"guest_Hirshfeld_moment_muB": 0.01}, "RPBE": {"guest_Hirshfeld_moment_muB": 0.01}, "change_in_work_of_separation_eV_per_guest": {"r²SCAN": -1.07, "PBEsol": -1.73, "RPBE": -1.34}, "at_this_coverage": {"r²SCAN": {"J_m2": -0.28, "percent_of_the_clean_work": -6.3}}, "agreement": "The methods agree on the sign. In r²SCAN, PBEsol and RPBE it lowers the work of this parting, which may not be the easiest. They span 0.66 eV, or 38% of the largest."}, "with_the_guest_left_where_that_cut_finds_it": "the same form", "notes_on_the_results": {"doubts": ["A form that counts on the faces moves three or more of the host's atoms by over 0.6 Å in this narrow cell, so its energy may depend on the coverage. ", "In r²SCAN, PBEsol and RPBE, on the faces, the cell without the guest is magnetic, and the guest can change its moments.", "So its faces are metastable, and the value of a guest that disturbs them is unsure by up to about 0.8 eV."]}}, "structure": {"about": "The lowest form at the boundary, relaxed in r²SCAN, in Å, from the guest outwards. The boundary is normal to z.", "cell": [[8.437, 0.0, 0.0], [4.219, 7.307, 0.0], [0.0, 0.0, 24.968]], "atoms": "Mo 0.00 0.00 0.00; Ru 0.00 0.00 2.35; Ru 1.98 -1.14 -1.22; Ru -1.98 -1.15 -1.22; Ru 0.00 2.29 -1.22; Al 0.00 0.00 -2.60; Al 0.00 -2.60 -0.70; Al -2.25 1.30 -0.70; Al 2.25 1.30 -0.70; Al -2.15 -1.24 1.37; Al 2.15 -1.24 1.37; Al 0.00 2.48 1.36; Al 2.07 1.20 3.23; Al -2.07 1.20 3.23; Al 0.00 -2.39 3.24; Ru 0.00 -2.43 -3.21; Ru 2.10 1.22 -3.21; Ru -2.10 1.22 -3.21; Ru -4.22 -0.03 0.16; Ru -2.14 -3.64 0.16; Ru 0.00 2.45 3.93; Ru 2.12 -1.23 3.93; Ru -2.12 -1.23 3.93; Al -2.11 -1.22 -4.09; Al 0.00 2.44 -4.09; Al 2.11 -1.22 -4.09; Al -2.11 -3.65 -2.45; Al 4.22 0.00 -2.45; Ru 4.22 0.02 2.49; Ru 2.13 3.64 2.49; Al -4.22 -2.44 -0.63; Al 0.00 0.00 5.00; Ru 0.00 0.00 -5.01; Al 4.22 2.44 1.19; Ru 4.22 2.44 -1.47; Ru -4.22 -2.43 -3.14; Al -4.22 -2.44 3.27; Ru 4.22 2.44 3.84; Ru 2.11 1.22 5.77; Ru -2.11 1.22 5.77; Ru 0.00 -2.43 5.77; Al 2.12 1.22 -5.84; Al -2.12 1.22 -5.84; Al 0.00 -2.45 -5.84; Al 4.22 2.44 -4.11; Ru -4.22 -0.01 -4.95; Ru -2.12 -3.65 -4.95; Al 4.22 0.00 5.06; Al -2.11 -3.65 5.06; Al 2.11 -3.65 5.06; Al 2.11 -1.22 6.66; Al -2.11 -1.22 6.66; Al 0.00 2.43 6.66; Ru 0.00 2.43 -6.72; Ru -2.11 -1.22 -6.72; Ru 2.11 -1.22 -6.72; Ru -6.30 -3.64 0.16; Al 0.00 0.00 -7.47; Ru 0.00 0.00 7.52; Ru -4.22 -2.44 5.81; Al -4.22 -2.44 -5.83; Ru 6.30 3.64 2.49; Al -6.33 -3.65 -2.45; Al 4.22 2.44 6.64; Ru 4.22 2.43 -6.72; Al -2.11 3.65 -7.45; Al 2.11 3.65 -7.45; Al -4.22 0.00 -7.45; Ru 2.11 3.65 7.54; Ru 4.22 0.00 7.54; Al 2.11 1.21 8.41; Al -2.11 1.21 8.41; Al 0.00 -2.44 8.41; Ru -6.32 -3.65 -4.95; Ru 2.11 1.22 -8.59; Ru -2.11 1.22 -8.59; Ru 0.00 -2.44 -8.59; Al 0.00 2.44 -9.24; Al -2.11 -1.22 -9.24; Al 2.11 -1.22 -9.24; Ru 0.00 2.43 9.28; Ru 2.11 -1.22 9.28; Ru -2.11 -1.22 9.28; Al -4.22 -2.44 8.42; Ru -4.22 -2.44 -8.59; Al 0.00 0.00 10.01; Ru 0.00 0.00 -10.04; Al 4.22 2.44 -9.24; Ru 4.22 2.43 9.28; Ru 6.32 3.65 7.54; Al 2.11 3.65 10.02; Al -2.11 3.65 10.02; Al -4.22 0.00 10.02; Ru -2.11 3.65 -10.04; Ru 2.11 3.65 -10.04; Ru -4.22 0.00 -10.04; Ru -2.11 1.22 11.15; Ru 2.11 1.22 11.15; Ru 0.00 -2.44 11.15; Al -2.11 1.22 -11.20; Al 2.11 1.22 -11.20; Al 0.00 -2.44 -11.20; Al 0.00 2.44 11.81; Al -2.11 -1.22 11.81; Al 2.11 -1.22 11.81; Ru -4.22 -2.44 11.15; Al -4.22 -2.44 -11.20; Ru 0.00 0.00 -12.36; Al 4.22 2.44 11.81; Ru -2.11 3.65 -12.36; Ru 2.11 3.65 -12.36; Ru -4.22 0.00 -12.36"}, "run_times": ["relaxations with the learned potential PET-MAD, which propose the guest's sites, 3 runs (112 to 128 atoms): 52 to 108 s each on 16 vCPUs (AMD EPYC, Intel Xeon).", "r²SCAN relaxation in our DFT code, 12 runs (112 to 128 atoms): 88 to 2,445 s each on 8 vCPUs (AMD EPYC, AMD EPYC 9755, Intel Xeon).", "r²SCAN single point, with a search for lower electronic states, in our DFT code, 2 runs (128 atoms): 162 to 413 s each on 16 vCPUs (AMD EPYC, Intel Xeon).", "PBEsol stresses of the perfect crystal, for its lattice, in our DFT code (2 atoms): 5 s on 16 vCPUs (AMD EPYC).", "PBEsol single point, with a search for lower electronic states, in our DFT code (128 atoms): 158 s on 16 vCPUs (AMD EPYC).", "PBEsol single point, with a search for lower electronic states, in our DFT code, 2 runs (112 to 128 atoms): 17 to 33 s each on one H200.", "RPBE stresses of the perfect crystal, for its lattice, in our DFT code (2 atoms): 5 s on 16 vCPUs (AMD EPYC).", "RPBE single point, with a search for lower electronic states, in our DFT code (128 atoms): 197 s on 16 vCPUs (Intel Xeon).", "RPBE single point, with a search for lower electronic states, in our DFT code, 2 runs (112 to 128 atoms): 21 to 24 s each on one H100.", "r²SCAN single point, with a search for lower electronic states, in our DFT code, 3 runs (112 atoms): 726 to 795 s each on 8 vCPUs (AMD EPYC).", "PBEsol single point, with a search for lower electronic states, in our DFT code, 2 runs (112 atoms): 312 to 324 s each on 8 vCPUs (AMD EPYC, Intel Xeon).", "RPBE single point, with a search for lower electronic states, in our DFT code, 2 runs (112 atoms): 357 to 646 s each on 8 vCPUs (AMD EPYC, Intel Xeon).", "r²SCAN single point, with a search for lower electronic states, in our DFT code (112 atoms): 79 s on one H200.", "r²SCAN single point, with a search for lower electronic states, in our DFT code (112 atoms): 53 s on one H100.", "PBEsol single point, with a search for lower electronic states, in our DFT code (112 atoms): 22 s on one H100.", "RPBE single point, with a search for lower electronic states, in our DFT code (112 atoms): 56 s on one H200."]}